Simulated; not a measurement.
{"formula": "CaZnOS", "space_group": "Cmc2_1", "property": "relaxed structure and formation energy", "method": {"name": "r²SCAN", "program": "dft", "known_error": "On compounds other than oxides and halides in our tests, it missed measured formation enthalpies by 0.06 eV per atom and volumes by 1.6% on average. Its competing phases and elements may have used any of our builds. Put on one zero, their energies agreed within 0.13 meV per atom in nine of ten, but about one magnetic run in fifty ended in another state."}, "notes": ["A learned potential took the relaxation's first steps, and DFT finished it. No distortion of lower symmetry was looked for, except any that an order of spins or orbitals brings, so the crystal may be unstable against one.", "The hull is built from a list of measured and predicted phases of these elements, in the same method. Most of those were relaxed by a learned potential and then loosely by DFT, which in a few left the potential's cell as it was.", "The gap in r²SCAN is typically 20 to 30% too narrow, by our tests."], "values": {"formation_energy_eV_per_atom": -2.076, "energy_above_hull_meV_per_atom": 24, "cohesive_energy_eV_per_atom": 4.41, "band_gap_eV": 3.25, "gap_is_direct": true, "least_direct_gap_eV": 3.25, "density_g_per_cm3": 3.62, "volume_Å3_per_atom": 17.59, "magnetic_order": "none", "dimensions_of_bonding": 3, "is_polar": true, "nearest_neighbours_Å": {"Zn–O": 1.91, "Ca–O": 2.27, "Zn–S": 2.38}, "neighbours": {"Ca": "2 O at 2.27 Å (112° apart) and 4 S (1 at 2.83, 1 at 2.89 and 2 at 2.96 Å) [CaO₂S₄ octahedron, angles 78 to 112°]", "Zn": "2 O at 1.91 and 1.98 Å (118° apart) and 2 S at 2.38 Å [ZnO₂S₂ tetrahedron, angles 103 to 118°]", "O": "2 Zn at 1.91 and 1.98 Å (117° apart) and 2 Ca at 2.27 Å", "S": "2 Zn at 2.38 Å (104° apart) and 4 Ca (1 at 2.83, 1 at 2.89 and 2 at 2.96 Å)"}, "shortest_distances_of_other_pairs_Å": {"Ca–Zn": 3.24, "Zn–Zn": 3.32, "Ca–Ca": 3.75}, "lowest_mixture_of_other_formulas": [{"formula": "CaO", "space_group": "Fm-3m", "share_of_atoms": 0.5, "formation_energy_eV_per_atom": -3.219, "structure_is_from": "the Materials Project"}, {"formula": "ZnS", "space_group": "F-43m", "share_of_atoms": 0.5, "formation_energy_eV_per_atom": -0.982, "structure_is_from": "the Materials Project"}], "energy_above_that_mixture_meV_per_atom": 24}, "measured": ["Measured on CaZnSO (P63mc): band gap 3.7 eV (experimental value quoted from Sambrook et al. 2007).", "Measured on CaZnSO (P63mc): band gap 4.27 eV (powder, diffuse reflectance).", "Measured on ZnCaOS (hexagonal, P63mc): density 3.66 g/cm³ (calculated from lattice parameters).", "Measured on CaZnSO (P63mc): optical gap 4.5 eV (the peak of the host exciton's band, not its onset, at 10 K, by luminescence excitation spectroscopy, on a powder)."], "structure": {"cell": {"a": 3.75, "b": 13.137, "c": 5.711}, "sites": [["Ca", "4a", 0, 0.1581, 0], ["Zn", "4a", 0, 0.4357, 0.0911], ["O", "4a", 0, 0.4348, 0.4376], ["S", "4a", 0, 0.1671, 0.495]], "relaxed_in": "r²SCAN", "before_relaxation": {"source": "a calculated one from the Open Quantum Materials Database", "space_group": "Cmc2_1", "cell": {"a": 3.752, "b": 13.207, "c": 5.722}, "sites": [["Ca", "4a", 0, 0.1578, 0], ["Zn", "4a", 0, 0.4336, 0.0878], ["O", "4a", 0, 0.4345, 0.4393], ["S", "4a", 0, 0.1694, 0.4933]]}}, "notes_on_the_results": {"notes": ["Through its 2 O and 4 S, Ca shares edges with 6 Ca and 3 Zn, and corners with 2 Ca (Ca–S–Ca 175°) and 6 Zn. Through its 2 O and 2 S, Zn shares edges with 3 Ca, and corners with 6 Ca and 4 Zn (Zn–O/S–Zn 104 to 117°).", "The formation energy is relative to fcc Ca, hcp Zn, O₂ molecules and orthorhombic S₈.", "Another structure of this formula, one from the Materials Project in space group P6_3mc, lies 19 meV per atom below the crystal. That structure has a formation energy of −2.095 eV per atom and 17.3 Å³ per atom, and is listed with 8 atoms in its primitive cell. On its own mesh of k-points, that structure's gap is 3.4 eV in r²SCAN. The Materials Project or the COD lists a sample in that space group.", "No moments survive from a start with parallel spins.", "The band gap is direct, at Γ."]}, "run_times": {"relaxation_and_ground_state": ["The learned potential PET-MAD, first guess at the structure, which DFT may not use (8 atoms): 11 s on 4 vCPUs (AMD EPYC).", "r²SCAN single point, 2 runs (8 atoms): 12 s (72 k-points, spin-polarised) and 15 s (320 k-points) on 4 vCPUs (AMD EPYC).", "r²SCAN relaxation (8 atoms, 72 k-points, 5 steps): 11 s on 4 vCPUs (AMD EPYC).", "r²SCAN single point with band energies, 2 runs (8 atoms, 72 k-points): 8 s (bands at 4 k-points) and 15 s (bands at 83 k-points) on 4 vCPUs (AMD EPYC).", "Together these used 4.8 vCPU-minutes."]}}